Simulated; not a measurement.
{"formula": "Pb(IO3)2", "space_group": "P2_1/c", "property": "vacancy", "of": {"defect": "I vacancy", "charge": 0}, "method": {"name": "r²SCAN supercell, relaxed in a fixed cell", "program": "dft", "known_error": "In 25 pure metals the vacancy's energy was 0.3 eV from the measured one on average and up to 1.1 eV off, and five vacancies other than O's in compounds with a gap were 0.2 to 1.1 eV too low; no alloy or metallic compound was checked, and of magnetic compounds only two oxides, whose O vacancies were 0.3 and 0.9 eV too high."}, "notes": ["Only the neutral defect was calculated, though in a crystal with a gap a charged one may cost less.", "An element's sites are numbered in the order in which the structure lists them.", "The values leave out spin–orbit coupling.", "The remaining notes are on the crystal's structure and ground state.", "The gap in r²SCAN is typically 20 to 30% too narrow, by our tests.", "With spin–orbit coupling a gap in r²SCAN is usually too narrow, so it needn't be nearer the real one than the gap without."], "caution": "The crystal's structure or ground state is in some doubt; see the notes after the results.", "structure": {"cell": {"a": 6.947, "b": 13.269, "c": 7.148, "beta": 116.77}, "sites": [["Pb", "4e", 0.0281, 0.1299, 0.3396], ["I", "4e", 0.3337, 0.6178, 0.8784], ["I", "4e", 0.337, 0.116, 0.972], ["O", "4e", 0.0845, 0.1679, 0.9501], ["O", "4e", 0.1491, 0.5566, 0.9608], ["O", "4e", 0.2685, 0.5175, 0.4461], ["O", "4e", 0.2959, 0.7477, 0.9284], ["O", "4e", 0.3116, 0.1461, 0.7134], ["O", "4e", 0.4175, 0.0943, 0.3815]], "relaxed_in": "r²SCAN", "starting_structure": "a calculated one from the Materials Cloud three-dimensional crystals database, as copied in the data set Massive Atomic Diversity"}, "values": {"formation_energy_with_its_atom_put_in_its_element_eV": null, "element_as": null, "change_of_net_moment_muB": null}, "ground_state": {"method": "r²SCAN", "program": "dft", "energy_above_hull_meV_per_atom": 0, "magnetic_order": "none"}, "notes_on_the_results": {"notes": ["Its energy isn't settled. Of the 73 atoms over 5.0 Å away, it moves 2 by more than the 0.5 Å that is allowed. The largest such move is O's 0.58 Å, so the supercell may be too small for it, or the crystal unstable. In a supercell of 108 atoms that repeats every 12.0 Å, the calculation gave 2.73 eV for the vacancy on I2, against solid I₂ (space group Cmce). The cell's net moment changed by 1.00 μB. A lone vacancy's energy in this crystal may be very different, so nothing here counts as a value. A learned potential (PET-OMat) gave DFT its first guess. 11 further starting structures for DFT had a new bond between two of the vacancy's anions, or one anion moved into the empty site. Those gave no clearly lower form.", "The remaining notes are on the crystal's structure and ground state.", "The ground state's band edges weren't searched for again with spin–orbit coupling, so its gap with that may be too wide."]}, "run_times": {"this_property": ["The learned potential PET-OMat, relaxations of a supercell with a vacancy (107 atoms, 2 defect positions): 5.3 min on 16 vCPUs (AMD EPYC).", "r²SCAN relaxation in a fixed cell, 35 runs (4 k-points): from 42 s (107 atoms, 9 steps) to 9.8 min (107 atoms, spin-polarised, 18 steps) on 16 vCPUs, summing to 1.9 h.", "r²SCAN single point, 41 runs: from 11 s (36 atoms, 36 k-points) to 3.5 min (107 atoms, 4 k-points, spin-polarised) on 16 vCPUs, summing to 56 min.", "r²SCAN single point (36 atoms, 12 k-points): 26 s on 4 vCPUs (Intel Xeon).", "Together these used 46 vCPU-hours.", "Its runs, timed or not, include those on the perfect crystal, but not any shared ones behind its element's energy."]}}